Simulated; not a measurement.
{"formula": "SrRh2O6", "space_group": "P-31m", "property": "refractive index and optical absorption", "method": {"name": "r²SCAN by independent particles, moved to HSE06's gap, without excitons, local fields, phonons or spin–orbit coupling", "program": "dft", "known_error": "We have no test on magnets, and in our tests on 54 other crystals with direct gaps over 1.2 eV, it missed the refractive index measured below the gap by 3% on average."}, "notes": ["The onsets share the error of HSE06's gap. In our one test on a magnet of a 4d or 5d metal HSE06's gap was about 2 eV wider than the measured one, and in 44 magnetic insulators of 3d metals it missed by 0.7 eV on average.", "The remaining notes are on the crystal's structure and ground state.", "r²SCAN can choose the wrong magnetic order, or give one to a crystal that really has none."], "caution": "Some of these results are doubtful; see the notes after them.", "values": {"refractive_index_at_long_wavelengths": 3.51, "electronic_permittivity": 12.3, "refractive_index_at_589_nm": 2.34, "refractive_index_at_589_nm_by_polarisation": {"across c": 2.54, "along c": 2.18}, "birefringence_at_long_wavelengths": 1.897, "birefringence_at_589_nm": 1.642, "abbe_number": null, "onset_of_direct_absorption_at_1_per_μm_eV": 1.13, "onset_above_band_gap_eV": 0.05, "onset_of_direct_absorption_at_10_per_μm_eV": 1.15, "direct_absorption_at_589_nm_per_μm": 53, "efficiency_of_an_ideal_solar_cell_0.5_μm_thick_by_direct_absorption_percent": 31.3}, "structure": {"cell": {"a": 5.172, "c": 5.357}, "sites": [["Sr", "1a", 0, 0, 0], ["Rh", "2d", "1/3", "2/3", 0.5], ["O", "6k", 0.3725, 0, 0.3021]], "relaxed_in": "r²SCAN", "starting_structure": "a calculated one from the Alexandria database"}, "ground_state": {"method": "r²SCAN", "program": "dft", "energy_above_hull_meV_per_atom": 34, "magnetic_order": "antiferromagnetic", "kind_of_order_is_decided_in_this_method": false}, "notes_on_the_results": {"notes": ["Every transition is moved up by 0.86 eV, which makes the least direct gap 1.13 eV, as in HSE06. The band gap in HSE06 is 1.08 eV, and without phonons nothing is absorbed between the two.", "The transition across r²SCAN's least direct gap is weak: its Kane energy 2|p|²/m is 0.20 eV, as a mean over polarisations (0.24 across c and 0.10 along c). No transition at that point up to 3.0 eV higher has a mean Kane energy of 1 eV. But absorption is strong just above that gap, so the transition across the least direct gap doesn't describe the edge.", "Some polarisation reaches 1 per μm at 1.13 eV, and at 1.22 eV all of them do, a spread of 0.09 eV.", "Up to 8 eV, the mean ε₂, smoothed by 0.1 eV, has peaks of 21 at 1.4 eV, 4.1 at 3.8 eV and 9.8 at 6.6 eV.", "Light of 589 nm lies above the direct gap, so the index there is the real part of a complex one, which we haven't tested and which can change fast with the wavelength. The mean index doesn't rise from 656 nm to 486, where it is 2.58 and 1.39, so it has no Abbe number.", "Sunlight (AM1.5G) offers 44.7 mA/cm² above the band gap of 1.08 eV, of which a film 500 nm thick on a mirror, with no reflection at its front, absorbs 43.4 by direct transitions. With only the radiative loss of a perfect absorber with that gap, a film's efficiency would be 31.3%. That is as uncertain as the absorption near the edge.", "The shift exceeds the gap that it corrects, so the strength of the absorption near the edge is uncertain. Where that absorption is strong, the index is uncertain too, even at long wavelengths. In a magnet one shift for all transitions is crude, and those within an ion's own shell, which colour many such crystals, are missing. Its magnetic order, with its orbitals, has less symmetry than the given structure, and so adds to any difference between polarisations. Domains, or warmth, would average that part out.", "The order of its spins splits polarisations that the given structure makes alike, so the spread of the onsets is unsure, and the birefringence may owe something to that order.", "HSE06 can hold up moments and open a false gap in a compound of a 4d or 5d metal that is really a metal, as many ruthenates and molybdates are.", "The remaining notes are on the crystal's structure and ground state.", "The magnetic order is undecided, since the states that were compared may fill their orbitals differently.", "In its magnetic order, a distortion strains the crystal by up to 1.6% and shifts atoms by up to 0.04 Å, which is averaged out in the structure that is given.", "Without a U, the gap in r²SCAN of a compound with moments on an open d shell can be several times too narrow.", "The ground state leaves out spin–orbit coupling, which is strong on Rh, and can change or remove the moments, and with them the order and any gap."]}, "run_times": {"this_property": ["HSE06 single point with band energies (18 atoms, 32 k-points, bands at 6 k-points, spin-polarised): 48 s on 16 vCPUs (AMD EPYC).", "r²SCAN single point with independent-particle optics, 2 runs (18 atoms, 150 k-points, spin-polarised): 26 s (1 k-point for the optics, 52 empty bands) and 6.4 min (84 empty bands, k·p interpolation between the k-points) on 16 vCPUs (AMD EPYC).", "Together these used 2.0 vCPU-hours."]}}